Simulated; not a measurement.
{"formula": "LaPt3Zn2", "space_group": "P6/mmm", "property": "Bader charges", "method": {"name": "r²SCAN, with Bader's analysis of the density", "program": "our DFT code", "known_error": "In our tests on over 100 crystals, our DFT code's and VASP's mean charges of an element differed by 0.01 e in the median, and by about 0.3 e at most, in perchlorates, where our DFT code's match a calculation with all the electrons."}, "notes": ["A Bader charge is not an oxidation state: in a salt it's usually smaller, and in an alloy it also counts how the atoms share the space.", "Our own script averages the atoms' charges, and gives any maximum of the density on a bond between two like atoms of a non-metal or metalloid to those atoms.", "Electrons between the atoms, as in an electride, count as an atom's unless the density has a maximum there.", "The values leave out spin–orbit coupling."], "values": {"mean_charges_e": {"La": 1.71, "Pt": -0.85, "Zn": 0.41}, "mean_basin_volumes_Å3": {"La": 21.1, "Pt": 21.1, "Zn": 11.7}}, "structure": {"cell": {"a": 5.58, "c": 3.996}, "sites": [["La", "1a", 0, 0, 0], ["Pt", "3g", 0.5, 0, 0.5], ["Zn", "2c", "1/3", "2/3", 0]], "relaxed_in": "r²SCAN", "starting_structure": "a calculated one from the Open Quantum Materials Database"}, "ground_state": {"method": "r²SCAN", "program": "our DFT code", "energy_above_hull_meV_per_atom": 0, "magnetic_order": "none"}, "run_times": {"this_property": ["Our DFT code, r²SCAN single point with Bader charges (6 atoms, 972 k-points): 18 s on 4 vCPUs (AMD EPYC)."]}}